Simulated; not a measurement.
{"formula": "Li2SrNpBr8", "space_group": "P-1", "property": "orbital make-up of the electronic states", "method": {"name": "r²SCAN+U (U = 1 eV on Np), with Löwdin's projections of the states", "program": "dft", "known_error": "We haven't tested it with a U on an f shell, and without a U another choice of orbitals often changes a share by 10 to 60% of itself, and typically moves a centre by 0.1 eV, or by 0.3 for an early metal's d and 0.7 for a metal's p."}, "notes": ["The DFT code projects the states on free atoms' orbitals, made orthogonal by Löwdin's method, and our own script averages over energy, so counts and shares are approximate.", "A shell's centre is the mean energy of the middle 80% of its filled states, over all its element's atoms, and its marks are the means around their 10% and 90% points. Its count includes its share of the bonds, so a formally empty shell has one too.", "Energies are from the valence-band top, and states are counted down to −12 eV, or −17 for Np 6d and Br 4p. A shell may have gaps between its marks, so its centre is a mean and needn't be a level. Weight in a distant band can pull a mark far out, and the centre too.", "The U lowers the filled states of the shell that it acts on and raises the empty ones, so these figures depend on its size.", "In reality the 5f states of Np are much changed by spin–orbit coupling and by correlation, which are left out, so their figures are only a rough guide.", "The shares of the highest filled and the lowest empty state are means over any states that are degenerate with them. Those within 0.3 eV can differ, since a flatter band nearby can outweigh that state.", "The rest of the states lies in shells that aren't named, such as most elements' outer s, or in no orbital, as between the atoms. Most metals' empty p shells aren't projected on, so their neighbours' counts and shares take in part of that weight.", "The empty d shell of Sr is projected on for the shares, and not for the counts.", "The d shells of Sr and Np are wide enough to take in part of the neighbours' states, so their weight in the filled states can be too high.", "These states are calculated without spin–orbit coupling, which would split Br 4p.", "The remaining notes are on the crystal's structure and ground state.", "The ground state's moments on neptunium are the spins alone, without the orbital moments that spin–orbit coupling brings. The real moments on neptunium, and their order, may be quite different, or they may vanish.", "r²SCAN+U can choose the wrong magnetic order, or give one to a crystal that really has none."], "caution": "The crystal's structure or ground state is in some doubt; see the notes after the results.", "values": {"filled_shells": {"Np 6d": {"electrons_per_atom": 2.2, "centre_eV": null, "lower_mark_eV": null, "upper_mark_eV": -1.3}, "Np 5f": {"electrons_per_atom": 3.8, "centre_eV": -1.01, "lower_mark_eV": -1.7, "upper_mark_eV": -0.2}, "Br 4p": {"electrons_per_atom": 5.5, "centre_eV": -1.16, "lower_mark_eV": -2.3, "upper_mark_eV": -0.2}}, "shares_within_0.3_eV_of_the_valence_band_top_percent": {"Br 4p": 90, "Np 5f": 9, "Sr 4d": 1, "the rest": 1}, "shares_within_0.3_eV_of_the_conduction_band_bottom_percent": {"Np 5f": 83, "Br 4p": 15, "the rest": 1}, "shares_of_the_highest_filled_state_percent": {"Br 4p": 97, "Np 5f": 2, "the rest": 1}, "shares_of_the_lowest_empty_state_percent": {"Np 5f": 84, "Br 4p": 14, "Sr 4d": 1, "the rest": 2}, "other_spins_edge_below_the_valence_band_top_eV": 0.0, "other_spins_edge_above_the_conduction_band_bottom_eV": 0.81, "top_and_bottom_have_opposite_spins": true}, "structure": {"cell": {"a": 6.89, "b": 7.108, "c": 8.89, "alpha": 71.56, "beta": 89.7, "gamma": 78.99}, "sites": [["Li", "2i", 0.4624, 0.3555, 0.1748], ["Sr", "1a", 0, 0, 0], ["Np", "1b", 0, 0, 0.5], ["Br", "2i", 0.1095, 0.2525, 0.208], ["Br", "2i", 0.123, 0.2274, 0.6686], ["Br", "2i", 0.3678, 0.7544, 0.5483], ["Br", "2i", 0.4044, 0.7334, 0.0609]], "relaxed_in": "r²SCAN+U (U = 1 eV on Np)", "starting_structure": "a calculated one from the Alexandria database"}, "ground_state": {"method": "r²SCAN+U", "program": "dft", "energy_above_hull_meV_per_atom": 39, "magnetic_order": "ferromagnetic", "kind_of_order_is_decided_in_this_method": false}, "notes_on_the_results": {"notes": ["Part of Np 6d lies far down, among the s bands, which pull its lower mark down to −13.5 eV, and can pull its centre too, which comes out at −3.61 eV, so neither is given as a value.", "The remaining notes are on the crystal's structure and ground state.", "The magnetic order is undecided, since the lowest states are too close to rank with confidence.", "The electrons with a U may settle in several states, and this is the lowest that a search found in this cell."]}, "run_times": {"this_property": ["r²SCAN+U single point with density of states, 2 runs (12 atoms, 48 k-points, 504-point k-mesh for the density of states, spin-polarised): 3.1 to 3.4 min each on 16 vCPUs (Intel Xeon).", "Of these, the runs added for the analysis of the shells (methods run: r²SCAN+U) used 49 vCPU-minutes.", "Of these, the runs added for the analysis of the band edges (methods run: r²SCAN+U) used 54 vCPU-minutes.", "A calculation may also rest on runs that weren't added for it."]}}